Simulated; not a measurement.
{"subject": "Diffusion of one F adatom on Ni(111)", "series": ["Adatoms on Ni(111), in which the adatom changes", "F adatoms on metals' close-packed faces, in which the substrate's metal changes"], "substrate": "The cell has Ni₆₄ and one adatom, in 10.05 × 10.05 Å at 60°, and is 22.0 Å high. It was cut from the fcc crystal (a = 3.554 Å in RPBE), with close-packed rows along x, and its lowest 32 atoms are held. In RPBE the slab's moments of over 0.3 μB are all parallel. The clean slab was relaxed in each semilocal method, also from one random shake, which found nothing lower by over 0.02 eV. No other reconstruction was tried, whatever the real face does.", "method": {"RPBE": "Plane-wave PAW in the DFT code, with a cutoff of 510 eV (the middle of a smooth one), 3 × 3 k-points centred on Γ, Gaussian smearing of 0.15 eV extrapolated to zero, and a dipole correction. Spin is collinear, with a free moment. Each site and saddle is converged to 0.03 eV/Å on DFT's own forces, and each saddle's DFT curvature along its path is negative or nearly zero, unless a doubt says otherwise. Forces had an SCF tolerance of 1e-6 eV an atom, which is looser than the default. Each energy had the default, and the program's search for lower electronic states. In a magnetic slab that search keeps the order of the slab's moments.", "r²SCAN+rVV10": "Converged in the same way at its own lattice constant (-2.5%), with a cutoff of 570 eV. RPBE's points didn't give its barriers, so it had a search of its own, from those paths.", "search": "The learned potential PET-MAD-S v1.6.0, corrected to this case's 17 RPBE points, proposed the structures. From 6 unlike places it found 2 sites and traced 2 paths between sites. Exchange with the surface's atoms isn't covered. Every energy here is DFT's, but which sites a saddle joins, and the stability of each point in other directions, rest on that corrected potential.", "left_out": "The energies have no zero-point or thermal part, and no spin–orbit coupling. The cell is neutral, and the surface has no defects but those named."}, "known_errors": ["Against 87 measured barriers on flat faces, mostly of metals, r²SCAN+rVV10's median error is 26% (0.08 eV), more often too high than too low, which misses our mark of 20%. Between cases that share an adatom or a substrate and differ by over 0.1 eV, it has the right order in 169 of 186 pairs, with a mean error of 47% of the mean difference. The measurements have errors too, and those of different laboratories sometimes differ severalfold. On the 67 that all three have, the median errors are 25% in r²SCAN+rVV10, 26% in PBEsol and 19% in RPBE.", "Against 26 measured adsorption energies of metal atoms, nearly all on metals, r²SCAN+rVV10's median error is 26% (0.53 eV; always guessing the measured median gives 15%), and it binds too strongly in 21. That misses our mark of 10%.", "A harder search from other starts, begun on another potential, was made for 24 random cases of this sort. It changed none of 31 barriers by over 0.03 eV, and 2 more had a value in only one of the searches. Rearranged structures are only met by chance, and it met one over 0.1 eV below the usual search's lowest in 1 of those cases. In one its lowest site was 1.6 eV (20%) higher.", "In 15 random cases on flat metals, two more layers with a finer k-mesh and more vacuum changed barriers by a mean of 0.01 eV (2% of their mean size) and at most 0.03 eV, and adsorption energies by a mean of 0.04 eV (1% or less of their mean size) and at most 0.14 eV. In 1 case the larger cell gave no barrier. In one more the two cells' lowest sites were unlike structures, 2.8 eV apart.", "In 11 random cases on flat metals, a wider cell changed barriers by a mean of 0.01 eV (3% of their mean size) and at most 0.07 eV, and adsorption energies by a mean of 0.04 eV (1% of their mean size) and at most 0.11 eV. In one more the two cells' lowest sites were unlike structures, 1.1 eV apart."], "meanings": "An adsorption energy is from the clean slab and the free atom, and is negative where the atom binds. A barrier for hopping is the highest saddle on the lowest route that was found from the adatom's lowest site to a copy of it, less that site's energy. A structure counts as rearranged, and not as a site, if an atom of the slab has left its place, or if the adatom lies over 2 Å below where it would touch the slab from above (by covalent radii).", "energies_eV": {"barrier for hopping, in the easiest direction": {"RPBE": 0.11, "r²SCAN+rVV10": 0.212}, "adsorption energy": {"RPBE": -3.694, "r²SCAN+rVV10": -4.346}}, "rates_per_second": {"about": "At 25, 100, 250 and 400 °C, for crossing one copy of that saddle from the site that its barrier counts from, by transition-state theory with no tunnelling or recrossing. Every method takes RPBE's prefactors, which treat the adatom alone, on a held slab, as a quantum harmonic oscillator. The prefactors haven't been checked against measurements, and an error of 0.1 eV in a barrier changes a rate 49-fold at 25 °C and 5.6-fold at 400 °C.", "hopping, in the easiest direction": {"prefactor": "3.6e12, 3.6e12, 3.6e12, 3.6e12 (from vibrations of 4.5, 4.5 and 9.4 THz at the site, and 5.4 and 10.0 THz across the saddle)", "note": "The barrier is under 3 kT from 250 °C in RPBE. The motion is then no longer by separate hops, and the rate is only a scale.", "RPBE": "4.9e10, 1.2e11, 3.1e11, 5.3e11", "r²SCAN+rVV10": "9.3e8, 4.9e9, 3.2e10, 9.2e10"}}, "routes_in_RPBE": {"barrier for hopping, in the easiest direction": "Routes of this height span the whole plane. On the corrected potential one of them has 2 moves, of 1.5 and 1.4 Å, and advances by (1.2, -2.2) Å."}, "sites_and_saddles_in_RPBE": {"lowest site": {"place": "an fcc hollow (above no atom of the second layer)", "nearest_neighbours_A": "2 Ni at 2.08, 1 Ni at 2.09", "height_over_the_clean_slab's_outermost_atom_A": 1.49, "most_displaced_atom_of_the_slab": "Ni, by 0.07 Å", "adatom's_Bader_charge_e": -0.67, "adatom's_Hirshfeld_moment_muB_along_the_top_layer's": 0.08, "change_in_the_work_function_eV": 0.18, "atoms_around_the_adatom_A": "F 0.00 0.00 0.00; Ni -1.30 -0.75 -1.44; Ni 0.00 1.50 -1.44; Ni 1.30 -0.75 -1.44; Ni -2.55 1.47 -1.52; Ni 0.00 -2.94 -1.51; Ni 2.55 1.47 -1.51; Ni -1.25 0.72 -3.51; Ni 0.00 -1.45 -3.51; Ni 1.25 0.72 -3.51; Ni -3.78 -0.73 -1.50; Ni -2.52 -2.92 -1.50; Ni -1.26 3.64 -1.50; Ni 1.27 3.64 -1.50; Ni 2.52 -2.92 -1.50; Ni 3.79 -0.73 -1.50"}, "saddle of the hop": {"energy_over_the_lowest_site_eV": 0.11, "place": "0.3 Å from a bridge", "nearest_neighbours_A": "2 Ni at 2.02", "height_over_the_clean_slab's_outermost_atom_A": 1.6, "most_displaced_atom_of_the_slab": "Ni, by 0.08 Å", "adatom's_Bader_charge_e": -0.67, "adatom's_Hirshfeld_moment_muB_along_the_top_layer's": 0.07, "change_in_the_work_function_eV": 0.25, "adatom's_rough_share_of_the_motion_along_the_path": 0.95, "atoms_around_the_adatom_A": "F 0.00 0.00 0.00; Ni 0.92 0.95 -1.53; Ni -0.36 -1.27 -1.53; Ni -1.64 0.95 -1.60; Ni 2.21 -1.28 -1.63; Ni -0.35 3.13 -1.62; Ni -2.88 -1.26 -1.62; Ni -0.34 0.19 -3.62; Ni 3.44 0.93 -1.61; Ni 0.92 -3.44 -1.61; Ni 2.18 3.11 -1.61; Ni -1.60 -3.44 -1.61"}, "other site 1": {"energy_over_the_lowest_site_eV": 0.096, "place": "an hcp hollow (above an atom of the second layer)", "nearest_neighbours_A": "3 Ni at 2.10", "height_over_the_clean_slab's_outermost_atom_A": 1.55, "most_displaced_atom_of_the_slab": "Ni, by 0.06 Å", "adatom's_Bader_charge_e": -0.67, "adatom's_Hirshfeld_moment_muB_along_the_top_layer's": 0.08, "change_in_the_work_function_eV": 0.2, "atoms_around_the_adatom_A": "F 0.00 0.00 0.00; Ni 1.28 0.73 -1.49; Ni -1.28 0.73 -1.49; Ni 0.00 -1.48 -1.49; Ni 0.00 2.94 -1.57; Ni 2.55 -1.47 -1.57; Ni -2.55 -1.47 -1.57; Ni 0.00 0.00 -3.57; Ni 2.52 2.91 -1.55; Ni -2.52 2.91 -1.55; Ni 3.78 0.73 -1.55; Ni -3.78 0.73 -1.55; Ni 1.26 -3.64 -1.55; Ni -1.26 -3.64 -1.55"}}, "in_the_other_searches": {"r²SCAN+rVV10": {"lowest site": {"place": "an fcc hollow (above no atom of the second layer)", "nearest_neighbours_A": "3 Ni at 2.01", "size_of_the_adatom's_moment_muB": 0.07}, "saddle of the easiest hop": {"place": "0.2 Å from a bridge", "nearest_neighbours_A": "2 Ni at 1.96", "size_of_the_adatom's_moment_muB": 0.06}}}, "clean_surface": {"work_function_eV": {"RPBE": 4.86, "r²SCAN+rVV10": 4.98}, "top_layer's_d_band_centre_from_the_Fermi_level_eV": {"RPBE": {"Ni": -1.41}}, "largest_Hirshfeld_moment_of_an_atom_muB": {"RPBE": 0.71, "r²SCAN+rVV10": 0.84}}, "free_atom": {"moment_muB": {"RPBE": 1.0, "r²SCAN+rVV10": 1.0}}, "run_times": ["r²SCAN+rVV10 relaxation of a bulk metal in the DFT code (1 atoms): 9 s on 8 vCPUs (AMD EPYC).", "r²SCAN+rVV10 relaxation of a clean slab (64 atoms): 390 s on 16 vCPUs (AMD EPYC).", "RPBE relaxation of a bulk metal in the DFT code (1 atoms): 8 s on 8 vCPUs (AMD EPYC).", "RPBE relaxation of a clean slab, 2 runs (64 atoms): 31 to 157 s each on 16 vCPUs (AMD EPYC).", "search for sites and paths on the learned potential PET-MAD-S v1.6.0 (65 atoms): 185 s on 8 vCPUs (AMD EPYC).", "RPBE single points that steer the search in the DFT code, 4 runs (65 atoms): 101 to 183 s each on 16 vCPUs (AMD EPYC, Intel Xeon, Intel Xeon 6975P-C).", "search for sites and paths on the learned potential PET-MAD-S v1.6.0, corrected to the DFT points so far, 6 runs (65 atoms): 86 to 268 s each on 8 vCPUs (AMD EPYC, Intel Xeon).", "RPBE points that settle a minimum, and its search for lower states, in the DFT code, 2 runs (65 atoms): 271 to 436 s each on 16 vCPUs (Intel Xeon).", "RPBE points that settle a saddle, and its search for lower states, in the DFT code, 2 runs (65 atoms): 479 to 758 s each on 16 vCPUs (AMD EPYC, Intel Xeon).", "RPBE single point of a clean slab, with the search for lower states, in the DFT code (64 atoms): 162 s on 16 vCPUs (AMD EPYC).", "RPBE states of a free atom in the DFT code (1 atoms): 22 s on 8 vCPUs (AMD EPYC 9755).", "RPBE single points for the adatom's vibrations in the DFT code, 2 runs (65 atoms): 312 to 530 s each on 16 vCPUs (AMD EPYC, Intel Xeon).", "r²SCAN+rVV10 single point of a clean slab, with the search for lower states, in the DFT code (64 atoms): 671 s on 16 vCPUs (Intel Xeon 6975P-C).", "r²SCAN+rVV10 states of a free atom in the DFT code (1 atoms): 36 s on 8 vCPUs (AMD EPYC).", "r²SCAN+rVV10 points that settle a minimum, and its search for lower states, in the DFT code, 2 runs (65 atoms): 503 to 639 s each on 16 vCPUs (Intel Xeon).", "r²SCAN+rVV10 points that settle a saddle, and its search for lower states, in the DFT code, 2 runs (65 atoms): 1,870 to 2,595 s each on 16 vCPUs (Intel Xeon)."]}